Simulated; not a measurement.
{"formula": "B4C", "space_group": "R-3m", "property": "point defect", "of": {"defect": "N on C's site", "site": ["C", "6c", 0, 0, 0.1098]}, "method": {"name": "r²SCAN supercell at one k-point, searched from several starting structures in PBEsol, corrected for its size, and set against HSE06's band edges", "program": "VASP 6.6.1, with our DFT code for the band edges and the permittivity, and pydefect 0.10.1 for the correction", "known_error": "Twenty donors' levels were 0.15 eV from measured ones on average, but the seven deeper than 0.1 eV were 0.4 off and the worst 1.4; formation energies were 0.5 eV off for Schottky and Frenkel pairs, nearly all in halides, and a like calculation of neutral oxygen vacancies was 0.8 eV off."}, "notes": ["Charges from +1 to −1 were calculated, in a supercell of 120 atoms whose images lie 10.3 Å apart. There, at one mean-value k-point, away from Γ, VASP relaxed eleven defect structures with PBEsol, and then, with r²SCAN, the best at each charge that the defect held. A relaxation stops, often at its first step in the second functional, once it is predicted to gain under 4 meV more in the first or 8 meV in the second, and that gain is counted. One that runs out of steps may have up to 50 meV left. The size correction (after Kumagai and Oba) uses a static permittivity of 7.9 to 10.4 by axis. Of two sites it is on the one that is lowest at a charge of +1, by 1.34 eV in PBEsol. Its other charges were started only there, and on another site its levels may differ.", "N₂ is taken as no richer than at 1000 K and 1 bar, and all else is at 0 K.", "The remaining notes are on the crystal's structure and ground state.", "A real form can lie above another if it is made at high pressure or temperature. DFT can also misrank two forms, as r²SCAN puts rutile above anatase, and hcp Co above bcc.", "The gap in r²SCAN is typically 20 to 30% too narrow, by our tests."], "caution": "Some of these results are doubtful; see the notes after them.", "values": {"host_band_gap_eV": 2.53, "stable_charges": [1, 0], "transition_levels": [{"charges": "+1/0", "above_valence_band_eV": 1.55, "below_conduction_band_eV": 0.98}], "formation_energy_with_fermi_level_at_valence_band_top_eV": {"+1": 1.46, "0": 3.01, "-1": 5.63}, "formation_energy_with_fermi_level_in_mid_gap_eV": 2.73, "growth_for_these_energies": {"favours_the_defect": "most", "chemical_potentials_from_elements_at_0_K_eV": {"N": -2.65, "C": 0.0}, "in_equilibrium_with": ["the phases into which the crystal would decompose, in its place", "elemental C", "solid B₁₃C₂ from the Materials Project", "solid BN from the Materials Project"]}, "unpaired_electrons": {"+1": 0, "0": 1}, "capture_of_a_carrier": {"charge_before": 0, "captures": "hole", "zero_phonon_line_eV": 1.55, "relaxation_energy_eV": 0.31, "mean_phonon_energy_meV": 99, "huang_rhys_factor": 3.1, "classical_barrier_to_nonradiative_capture_eV": 1.25, "emission_peak_if_radiative_eV": 1.24, "emission_width_at_300_K_eV": 0.42}}, "structure": {"cell": {"a": 5.632, "c": 12.076}, "sites": [["B", "18h", 0.1079, 0.8921, 0.3861], ["B", "18h", 0.166, 0.834, 0.1404], ["C", "3a", 0, 0, 0], ["C", "6c", 0, 0, 0.1098]], "relaxed_in": "r²SCAN", "starting_structure": "a calculated one from the Alexandria database"}, "ground_state": {"method": "r²SCAN", "program": "our DFT code", "energy_above_hull_meV_per_atom": 78, "magnetic_order": "none"}, "notes_on_the_results": {"notes": ["Aligned by the mean electrostatic potential, HSE06's valence-band top lies 0.54 eV below r²SCAN's, and its conduction-band bottom 0.18 eV above r²SCAN's, whose gap is 1.80 eV with the supercell's settings. Unless it is said below, a deep level stays put while those edges move, so its depth changes by that edge's shift.", "No negative state was found to be stable in the gap (though the crossing (0/−1) lies only 0.10 eV inside the conduction band).", "At a charge of +1, it has 1 C at 1.30 Å, where C had 1 C at 1.33 Å. At a charge of 0, with one unpaired electron and 60% of the atoms' spin on one C, it has 1 C at 1.34 Å and 2 B at 1.63 Å, where C had 1 C at 1.33 Å and 2 B at 1.66 Å.", "At a charge of −1 it or the atoms near it can rearrange, but the best such structure that was found misses being stable by 0.10 eV where it comes nearest: it has 1 C at 1.35 Å and 2 B at 1.47 Å, where C had 1 C at 1.33 Å and 1 B at 1.66 Å, and lies 0.5 Å off the site.", "These energies put the crystal 36 meV per atom above its competing phases of other formulas, so it is taken as level with them, which narrows the chemical potentials' range or fixes them.", "At a charge of 0 the defect can capture a hole from the valence-band top, which frees 1.55 eV. The atoms then move, by 0.7 amu^½ Å in mass-weighted distance, and give 0.31 eV to phonons, so the emission peaks at 1.24 eV. Of that relaxation, 0.02 eV is the correction for the cell's size, mostly for the ions' polarisation beyond it. The motion and its forces are only those within the cell. By the forces that set off that motion, the phonons' mean energy is 99 meV, and so the Huang–Rhys factor is 3.1. That makes the band 0.41 eV wide at half its height in the cold, and 0.42 eV at 300 K. The two states' parabolas cross 1.3 eV up, which is the classical barrier to capture without light. Any error in HSE06's gap passes into these energies. Stiff modes rule the phonons' mean energy, so the Huang–Rhys factor is a lower bound. In our tests in GaN, this method's emission peaks were 0.15 to 0.9 eV too low.", "Only the nearest neighbours are listed, so longer bonds may be left out. HSE06 often makes so wide a gap too narrow, by a few tenths of an eV or, in the widest, by over 2 eV, so levels may lie further from one edge or both than is given, and one just inside the true gap may be missed. The edges' error also passes into the formation energies of charged states, and of those with a shallow or localised carrier.", "The remaining notes are on the crystal's structure and ground state.", "The crystal lies 78 meV per atom above another structure of this formula, one from the Materials Project in space group Cm."]}, "run_times": {"this_property": ["Our DFT code, r²SCAN single point (15 atoms, 80 k-points): 3 s on 4 vCPUs (AMD EPYC).", "Our DFT code, HSE06 single point with band energies (15 atoms, 80 k-points, bands at 5 k-points): 31 s on 16 vCPUs (AMD EPYC).", "Our DFT code, r²SCAN single point with band energies (15 atoms, 175 k-points, bands at 4 k-points): 7 s on 4 vCPUs (AMD EPYC).", "Our DFT code, r²SCAN DFPT Γ-point phonons, permittivity and Born charges with their ground state (15 atoms, 175 k-points, further k-points of its own for the field's response): 18 s on 16 vCPUs (AMD EPYC).", "pydefect, finite-size charge corrections, 12 runs: 2 to 3 s each on 4 vCPUs (AMD EPYC), summing to 25 s.", "Its runs, timed or not, include those on the perfect crystal, and any on an element, but not those behind its hull of competing phases."]}}